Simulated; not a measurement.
{"formula": "RbTlSiS3", "space_group": "C2/m", "property": "lattice thermal conductivity", "of": {"temperature_K": 300}, "method": {"name": "the phonons' Boltzmann equation with three-phonon, four-phonon and isotope scattering, and wave-like tunnelling between branches, on forces from r²SCAN+rVV10", "program": "The DFT code, phono3py 4.13 and FourPhonon 1.3, with our own scripts for the force constants", "known_error": "In our tests near 300 K, some in PBEsol, crystals that were too anharmonic for this method or had imaginary modes came out at 0.3 to 4 times the measured value."}, "notes": ["The crystal is taken as perfectly ordered, and any mixing of its elements on one kind of site, as in a solid solution, would usually lower the conductivity, and greatly if their masses differ widely.", "Wavevectors q are in the reciprocal axes of the conventional cell.", "The vibrations are calculated without spin–orbit coupling, which can shift them with such heavy atoms.", "The remaining notes are on the crystal's structure and ground state.", "The gap in r²SCAN+rVV10 is typically 20 to 30% too narrow, by our tests."], "caution": "Some of these results are doubtful; see the notes after them.", "structure": {"cell": {"a": 12.857, "b": 6.721, "c": 9.374, "beta": 124.86}, "sites": [["Rb", "4i", 0.2045, 0, 0.8216], ["Tl", "4i", 0.3997, 0, 0.6097], ["Si", "4i", 0.1133, 0, 0.1813], ["S", "4g", 0, 0.2399, 0], ["S", "4i", 0.1101, 0, 0.4007], ["S", "4i", 0.2957, 0, 0.237]], "relaxed_in": "r²SCAN+rVV10", "starting_structure": "a calculated one, made by putting other elements into a structure from the Materials Project or the Crystallography Open Database and relaxing it with the learned potential PET-OMat"}, "values": {"conductivity_W_per_m_K": null}, "ground_state": {"method": "r²SCAN+rVV10", "program": "dft", "energy_above_hull_meV_per_atom": 0, "magnetic_order": "none"}, "notes_on_the_results": {"notes": ["The conductivity isn't settled, since at 300 K the calculated widths of its phonons are on average 8.6% of their frequencies, and we trust this perturbation theory only up to 8%. Without four-phonon scattering, whose calculated rates are unsure once they are so high, the mean width would be 5.7%. The fitted force constants give no imaginary phonon.", "The solution itself came to 0.50 W/(m K), as a mean over directions. That and the figures below may be far off, and count as no values. In our tests, crystals that were too anharmonic mostly came out at 0.4 to 0.9 times their measured conductivities, but CuI at 4 times. The force constants were fitted to the forces in 118 randomly displaced supercells, with Born charges found by perturbation theory with r²SCAN.", "By direction, the solution came to 0.40 W/(m K) along a, 0.57 along b and 0.42 along c, and its principal values are 0.36, 0.57 and 0.59. The lowest lies 25° from a.", "The heat capacity is 1.34 MJ/(m³ K). In displacements as large as classical thermal motion's, the cubic forces are 19% of the harmonic ones. The strongest bonds set that figure, which says little of a loosely held atom. Over all the modes, most of which carry little heat, the phonons' widths are on average 8.6% of their frequencies, and would be 5.7% without four-phonon scattering. Four-phonon collisions make 24% of the scattering of those that carry the heat.", "Half of the heat is carried by phonons below 22 cm⁻¹, and nine tenths below 121, in a spectrum that reaches 588 and whose widest gap runs from 281 to 372. Half is carried by free paths of over 6.7 nm, in modes that hold 1.1% of the heat capacity. Half is carried by phonons that are faster than 1.5 km/s, and half by those that live longer than 4.4 ps. These medians follow whichever modes still carry the heat, so more scattering can raise them.", "By frequency, in steps of 100 cm⁻¹ from zero, the shares of the heat are 89, 3, 1, 0, 1 and 6%. By branch, counted from the lowest at each wavevector, the first 6 carry 29, 21, 14, 2, 3 and 3%, and the other 30 together 28%.", "These are the 8 modes with the largest shares of the heat on this mesh of 770 wavevectors, each with its number of equivalent wavevectors, its frequency, speed and lifetime, and their joint share: branch 3 at q = (0, 0, 1/7), ×2, 21 cm⁻¹, 3.2 km/s, 14 ps, 2.6%; branch 3 at q = (1/5, 0, −1/7), ×2, 16 cm⁻¹, 2.9 km/s, 17 ps, 2.5%; branch 2 at q = (1/5, 0, 0), ×2, 9 cm⁻¹, 2.1 km/s, 29 ps, 2.2%; branch 3 at q = (1/5, 1/11, −1/7), ×4, 17 cm⁻¹, 2.5 km/s, 12 ps, 1.9%; branch 1 at q = (0, 1/11, 1/7), ×4, 12 cm⁻¹, 2.0 km/s, 15 ps, 1.8%; branch 1 at q = (1/5, 1/11, 0), ×4, 10 cm⁻¹, 1.7 km/s, 20 ps, 1.8%; branch 2 at q = (0, 0, 1/7), ×2, 11 cm⁻¹, 2.1 km/s, 19 ps, 1.6%; branch 1 at q = (1/5, 1/11, −1/7), ×4, 12 cm⁻¹, 2.3 km/s, 9.3 ps, 1.4%. The modes nearest Γ also stand for the longer waves that the mesh misses, so their shares, and those of the lowest frequencies, depend on the mesh. The four-phonon rates are sampled at random, so the lifetime and share of a mode that is scattered mostly that way can be far off.", "It would be 29% higher without four-phonon scattering, 1% higher with one isotope of each element, and 1% lower by relaxation times, which treat every collision as resisting the flow. Tunnelling between modes gives 29% of it, or 0.14 W/(m K), which is left out of the shares of the heat above. Our own correction for the longest sound waves, which phono3py's mesh samples poorly, gives 9% of the conductivity. In grains of 100 nm, whose walls scatter every phonon, it is 0.46 W/(m K), or 92% as much. That includes 0.14 W/(m K) of tunnelling, which was calculated again with the walls' scattering added to the modes' widths. Of the heat in those grains, tunnelling aside, half is carried below 25 cm⁻¹ and nine tenths below 189, and the lowest three branches carry 59%. With tunnelling, the conductivity within such a grain is 0.37 W/(m K) along a, 0.53 along b and 0.37 along c. Tunnelling isn't calculated again for the mean values without four-phonon scattering and with one isotope of each element, but is held at 0.14 W/(m K).", "By the fitted force constants, the lowest optical mode at Γ is 30 cm⁻¹, moving the atoms mostly along b, with 94% of its kinetic energy on Tl; and the lowest mode of the waves that double the cell, at q = (1, 0, 1/2), is 15 cm⁻¹, moving the atoms mostly along b, with 63% of its kinetic energy on Tl and 22% on S. Under 40 cm⁻¹ the fit can be off by tens of cm⁻¹, and can hide a weak instability. A mode can be low because its atoms are heavy, so these shares needn't show which atom is held most loosely.", "At 300 K its phonons are strongly damped. Heat then also shifts their frequencies, which is left out, and can change the value by a third or more.", "A separate calculation of its harmonic spectrum, by frozen waves, found no imaginary mode at its own wavevectors."]}, "run_times": {"this_property": ["Drawing of randomly displaced supercells: 1 s on 4 vCPUs (AMD EPYC).", "r²SCAN+rVV10 single point, 122 runs: from 4 s (48 atoms, 6 k-points) to 40 s (60 atoms, 12 k-points) on 16 vCPUs, summing to 30 min.", "r²SCAN DFPT permittivity and Born charges with their ground state (12 atoms, 36 k-points, further k-points of its own for the field's response): 48 s on 16 vCPUs (Intel Xeon).", "phono3py and FourPhonon, phonon Boltzmann transport with three-phonon scattering and randomly sampled four-phonon processes, after a fit of force constants to given forces (12 atoms, 770 three-phonon q-points): 11 min on 16 vCPUs (AMD EPYC).", "Together these used 11 vCPU-hours."]}}